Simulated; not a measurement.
{"formula": "Eu2O2Cl", "space_group": "P-3m1", "property": "magnetic ground state among collinear orders", "method": {"name": "r²SCAN", "program": "dft", "known_error": "On compounds whose moments are Eu's in our tests, it told rightly whether a magnet has a net moment or is an antiferromagnet in 40 of 65, gave a net moment to 25 of the 51 antiferromagnets, and gave moments to all 6 that have no magnetic order. Its competing phases and elements may have used any of our builds. Put on one zero, their energies agreed within 0.13 meV per atom in nine of ten, but about one magnetic run in fifty ended in another state."}, "notes": ["The moments are spins alone, and a site's is that within a sphere whose radius is about 0.4 of its atom's shortest bond.", "The polarisation is averaged over about 0.1 eV.", "r²SCAN can make the volume of a compound of divalent Eu 5% too small. It also binds trivalent Eu too weakly, by about 0.6 eV for each Eu atom beyond its usual error, in our test against measurement.", "r²SCAN can choose the wrong magnetic order in a metal."], "caution": "Some of these results are doubtful; see the notes after them.", "values": {"magnetic_order": "ferromagnetic", "kind_of_order_is_decided_in_this_method": true, "net_moment_μB_per_formula_unit": 13.0, "magnetisation_T": 1.59, "site_moments_μB": {"Eu": 6.3, "O": -0.07}, "spin_polarisation_at_fermi_level_percent": 100, "whole_band_gap_of_the_insulating_spin_eV": 4.63, "list_of_orders": [{"order": "parallel spins", "energy_meV_per_magnetic_atom": 0}, {"order": "spins opposed in none of the Eu–Eu pairs at 3.62 Å, all at 4.83 Å and all at 6.24 Å", "energy_meV_per_magnetic_atom": 4.1}, {"order": "spins opposed in all of the Eu–Eu pairs at 3.62 Å, none at 4.83 Å and none at 6.24 Å", "energy_meV_per_magnetic_atom": 4.8}, {"order": "spins opposed in 1/3 of the Eu–Eu pairs at 3.62 Å, 2/3 at 4.83 Å and 2/3 at 6.24 Å", "energy_meV_per_magnetic_atom": 8.1}]}, "structure": {"cell": {"a": 3.944, "c": 7.077}, "sites": [["Eu", "2d", "1/3", "2/3", 0.3009], ["O", "2d", "1/3", "2/3", 0.6326], ["Cl", "1a", 0, 0, 0]], "relaxed_in": "r²SCAN", "starting_structure": "a guess, made by putting other elements into another crystal's structure, and relaxing or resizing it with learned potentials"}, "ground_state": {"method": "r²SCAN", "program": "dft", "energy_above_hull_meV_per_atom": 0}, "notes_on_the_results": {"notes": ["By their coarse meshes of k-points, the list's energies can be several meV off.", "Its Eu has a moment of about 6 μB, which marks it as trivalent, or nearly so. The real trivalent ion has no moment in its ground state, since its orbital moment, which is left out here, cancels its spin. r²SCAN also puts its one empty majority-spin 4f level at or just above the Fermi level, which closes any real gap or makes it far too narrow.", "The pairs that Cl bridges at over 140° are Eu–Cl–Eu at 6.24 Å (180°).", "This is the lowest state found from 13 collinear starts. The list's distances and energies, per Eu, are from rougher runs with fewer k-points, on the structure relaxed from parallel spins. With the full k-points, and relaxed only where that promised a gain, the best other state lies 4.1 meV per Eu higher. The list leaves out further states, from +9.4 up.", "It is a half-metal, with its gap in the minority spin. r²SCAN puts europium's filled 4f states too high, which often closes a gap, and then makes its magnetic order and spin polarisation unreliable. In that functional the crystal's electrons nearly fill whole bands, so the real one may well be a semiconductor."]}}